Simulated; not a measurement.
{"formula": "La14ScMg", "space_group": "P4/mmm", "property": "Bader charges", "method": {"name": "r²SCAN, with Bader's analysis of the density", "program": "our DFT code", "known_error": "In our tests on over 100 crystals, our DFT code's and VASP's mean charges of an element differed by 0.01 e in the median, and by about 0.3 e at most, in perchlorates, where our DFT code's match a calculation with all the electrons."}, "notes": ["Sites are numbered by element in the order of the structure's list, and are given only where an element's atoms differ by 0.05 e or more.", "A Bader charge is not an oxidation state: in a salt it's usually smaller, and in an alloy it also counts how the atoms share the space.", "Our own script averages the atoms' charges, and gives any maximum of the density on a bond between two like atoms of a non-metal or metalloid to those atoms.", "Electrons between the atoms, as in an electride, count as an atom's unless the density has a maximum there."], "values": {"mean_charges_e": {"La": 0.04, "Sc": 0.11, "Mg": -0.62}, "charges_of_unlike_sites_e": {"La1": -0.09, "La2": -0.03, "La3": 0.03, "La4": 0.04, "La5": 0.06}, "mean_basin_volumes_Å3": {"La": 36.1, "Sc": 28.0, "Mg": 31.9}}, "structure": {"cell": {"a": 7.331, "c": 10.517}, "sites": [["La", "1a", 0, 0, 0], ["La", "1c", 0.5, 0.5, 0], ["La", "2e", 0, 0.5, 0.5], ["La", "2f", 0, 0.5, 0], ["La", "8r", 0.2472, 0.2472, 0.2552], ["Sc", "1b", 0, 0, 0.5], ["Mg", "1d", 0.5, 0.5, 0.5]], "relaxed_in": "r²SCAN", "starting_structure": "a calculated one from the Alexandria database"}, "ground_state": {"method": "r²SCAN", "program": "our DFT code", "energy_above_hull_meV_per_atom": 30, "magnetic_order": "none"}, "run_times": {"this_property": ["Our DFT code, r²SCAN single point with Bader charges (16 atoms, 392 k-points): 29 s on 16 vCPUs (AMD EPYC)."]}}